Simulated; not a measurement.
{"formula": "NaInO2", "space_group": "R-3m", "property": "relaxed structure and ground state", "method": {"name": "HSEsol", "program": "dft", "in_general": "The crystal is relaxed with density functional theory in a plane-wave PAW code, using HSEsol, a hybrid of PBEsol with a quarter of exact exchange at short range, with spin. DFT starts from a learned potential's guess (PET-MAD or PET-OMat) where that lies near the starting structure, and from the starting structure too where the guess goes far. A few collinear magnetic orders are tried wherever a moment survives, and the relaxation keeps the starting symmetry unless such an order lowers it. All this is at 0 K, for perfectly ordered crystals, without zero-point energy, spin–orbit coupling, a Hubbard U or long-range dispersion forces. Here r²SCAN relaxes each crystal first and searches its magnetic orders. HSEsol then relaxes it again on a coarser k-mesh, and its energy is corrected to the usual mesh by the change that r²SCAN shows between the two. In HSE06, where we tested it, that leaves an error of about 2 meV per atom in an insulator, and up to 20 in a metal. Where both functionals give a crystal no moments and a gap of over 0.15 eV, and r²SCAN shows that the coarser mesh displaces its structure, that is corrected in the same way.", "caveats": ["HSEsol keeps HSE06's screening length, which HSE06's authors chose partly by its agreement with 13 solids' measured band gaps, and this crystal may have been among them."]}, "structure": {"cell": {"a": 3.213, "c": 16.229}, "sites": [["Na", "3a", 0, 0, 0], ["In", "3b", 0, 0, 0.5], ["O", "6c", 0, 0, 0.2374]], "relaxed_in": "HSEsol", "starting_structure": "a calculated one from the Materials Project", "before_relaxation": {"space_group": "R-3m", "cell": {"a": 3.246, "c": 16.278}, "sites": [["Na", "3a", 0, 0, 0], ["In", "3b", 0, 0, 0.5], ["O", "6c", 0, 0, 0.2384]]}}, "values": {"volume_Å3_per_atom": 12.09, "density_g_per_cm3": 5.83, "formation_energy_eV_per_atom": -1.746, "band_gap_eV": 3.65, "least_direct_gap_eV": 3.74, "magnetic_order": "none"}, "notes_on_the_results": {"notes": ["Relaxed NaInO₂: space group R-3m, 4 atoms in the primitive cell, 12.09 Å³ per atom, 5.83 g/cm³", "Neighbours: Na has 6 O at 2.42 Å [NaO₆ octahedron, angles 83 to 97°]. In has 6 O at 2.18 Å [InO₆ octahedron, angles 85 to 95°]. O has 3 In at 2.18 Å and 3 Na at 2.42 Å. The shortest Na–Na distance is 3.21 Å, In–In 3.21 Å and Na–In 3.28 Å.", "Formation energy: −1.746 eV per atom, from bcc Na (space group Im-3m), tetragonal In (space group I4/mmm) and O₂ molecules.", "Magnetism: no moments.", "r²SCAN had relaxed the crystal to 12.37 Å³ per atom.", "Band gap (HSEsol): 3.65 eV, indirect, from the zone-boundary point k = (0, 0, 1.5) to Γ. The least direct gap is 3.74 eV, at Γ. On this structure r²SCAN's gap is 2.83 eV, and its least direct gap is 2.91 eV. Here k is in the reciprocal axes of the conventional cell."]}, "run_times": {"this_calculation": ["r²SCAN single point, 4 runs (4 atoms): from 2 s (108 k-points) to 12 s (196 k-points, spin-polarised) on 4 vCPUs (AMD EPYC), summing to 21 s.", "r²SCAN relaxation (4 atoms, 196 k-points, 5 steps): 6 s on 4 vCPUs (Intel Xeon Platinum 8259CL).", "HSEsol relaxation (4 atoms, 108 k-points, 4 steps): 48 s on 16 vCPUs (Intel Xeon).", "r²SCAN single point with band energies, 2 runs (4 atoms, 196 k-points): 3 s (bands at 150 k-points) and 3 s (bands at 18 k-points) on 4 vCPUs (AMD EPYC).", "HSEsol single point with band energies (4 atoms, 196 k-points, bands at 1 k-point): 6 s on 16 vCPUs (AMD EPYC).", "Together these used 17 vCPU-minutes."]}}